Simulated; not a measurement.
{"formula": "Mg2NF", "space_group": "I4_1/amd", "property": "surface energy and band edges", "of": {"face": "(1 0 0)", "termination": "Mg2NF, with Mg2NF at 2.09 Å beneath it as cut"}, "method": {"name": "r²SCAN on a slab, with HSE06 for the band edges that are marked so", "program": "dft", "known_error": "In our tests on ten faces, ionisation energies were on average 0.4 eV off in HSE06 and 0.8 in r²SCAN, and up to 1.1 and 1.7 too low (MgO), and seven faces' affinities 0.3 and 0.4 eV off on average, and up to 0.9 and 1.2; the surface energy is untested."}, "notes": ["The band edges are the crystal's own, and leave out the face's states in the gap.", "The cut breaks 9.5 Mg–F (2.12 Å) and 9.5 Mg–N (2.12 Å) bonds per nm², for the two new faces together.", "The slab is bare and stoichiometric. A learned potential (PET-OMat) chose its cut and starting positions, from which r²SCAN relaxed it, with its middle held. A reconstruction may have been missed.", "The remaining notes are on the crystal's structure and ground state.", "The gap in r²SCAN is typically 20 to 30% too narrow, by our tests."], "structure": {"origin_choice": 2, "cell": {"a": 4.173, "c": 10.054}, "sites": [["Mg", "8e", 0, 0.25, 0.0874], ["N", "4a", 0, 0.75, 0.125], ["F", "4b", 0, 0.25, 0.375]], "relaxed_in": "r²SCAN", "starting_structure": "a calculated one from the Materials Project", "slab": {"atoms": 64, "thickness_A": 16.7, "surface_cell": {"a": 4.17, "b": 10.05, "gamma": 90.0}}}, "values": {"surface_energy_J_per_m2": 1.08, "ionisation_energy_eV": 4.29, "electron_affinity_eV": 1.38, "ionisation_energy_hse06_eV": 4.76, "electron_affinity_hse06_eV": 1.16, "gap_at_face_eV": 2.38, "empty_surface_states_below_conduction_bottom_eV": 0.53, "tensile_surface_stress_averaged_over_directions_N_per_m": 3.0, "outer_atoms_move_out_from_slab_middle_A": {"Mg": {"least": -0.05, "greatest": 0.06}, "N": -0.01, "F": 0.14}}, "ground_state": {"method": "r²SCAN", "program": "dft", "energy_above_hull_meV_per_atom": 4, "magnetic_order": "none"}, "run_times": {"this_property": ["The learned potential PET-OMat, first guess at the structure, which DFT may not use (8 atoms): 8 s on 4 vCPUs (Intel Xeon).", "The learned potential PET-OMat, screening and relaxations of candidate slabs, 3 runs (at most 128 atoms): from 38 s (1 face) to 3.4 min (12 faces) on 16 vCPUs (AMD EPYC), summing to 4.7 min.", "r²SCAN relaxation in a fixed cell, 3 runs (cell with vacuum): from 17 s (24 atoms, 16 k-points, 4 steps) to 29 s (24 atoms, 16 k-points, 5 steps) on 4 vCPUs (Intel Xeon), summing to 73 s.", "r²SCAN relaxation in a fixed cell, 3 runs (cell with vacuum): from 9 s (32 atoms, 16 k-points, 2 steps) to 32 s (64 atoms, 8 k-points, 5 steps) on 16 vCPUs (AMD EPYC), summing to 54 s.", "r²SCAN single point, 10 runs: from 3 s (8 atoms, 120 k-points) to 23 s (40 atoms, 6 k-points, cell with vacuum) on 4 vCPUs, summing to 2.0 min.", "r²SCAN single point, 2 runs (cell with vacuum): 13 s (40 atoms, 25 k-points) and 16 s (64 atoms, 10 k-points) on 16 vCPUs (AMD EPYC).", "r²SCAN single point with band energies, 3 runs (cell with vacuum): from 13 s (32 atoms, 25 k-points, bands at 39 k-points) to 35 s (64 atoms, 10 k-points, bands at 21 k-points) on 16 vCPUs (AMD EPYC), summing to 65 s.", "r²SCAN single point with band energies, 2 runs (8 atoms, bands at 1 k-point): 5 s (75 k-points) and 7 s (147 k-points) on 4 vCPUs (AMD EPYC).", "HSE06 single point with band energies (8 atoms, 147 k-points, bands at 2 k-points): 13 s on 16 vCPUs (AMD EPYC).", "HSE06 single point, 3 runs (cell with vacuum): from 34 s (24 atoms, 9 k-points) to 2.7 min (40 atoms, 6 k-points) on 16 vCPUs (AMD EPYC), summing to 4.0 min.", "Together these used 3.3 vCPU-hours.", "These runs were for 3 cuts of its faces together."]}}